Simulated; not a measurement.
{"material": "Sn(100) on TiN(001) (rock salt structure)", "family": "metal films on conducting carbides and nitrides", "design": {"metal": "Sn(100)", "substrate": "TiN(001)"}, "interface": "Sn(100) on TiN(001) (rock salt structure)", "metal_structure": "β-tin", "model": "A clean film on a clean face, at 0 K. It is strained to a common cell with at least six of its atoms to a layer, and never to a smaller one or a multiple of that, even where the two lattices match, so it usually meets the face at many different sites. The work of adhesion is the work to part them, or twice the metal's surface energy if that is less. The contact angle follows from it by the Young–Dupré equation.", "method": "r²SCAN+rVV10 with PAW at 450 eV, in the DFT code. The learned potential PET-MAD searched for the face's reconstruction and the film's placing, and DFT relaxed the lowest that it found, with the ceramic's lower half held and the film's outer layers rigid. There is no dipole correction. Each material's crystal and surface energy, and an insulator's band edges, were calculated once beforehand, and aren't among this design's timed runs.", "check_against_measurements": {"summary": "The work of adhesion was compared with published wetting, mostly read at second hand (Samsonov 1980, Xiao 1996, Nicholas 1998, Frage 2002, and others). Nearly all is of liquid drops, whose works were divided by 0.78, the median ratio of the liquids' measured tensions to the calculated surface energies. Only six pairs on these crystals were scored, too few for a verdict. Changes between Ag, Cu, Co and Ni on TiN were 0.89 J/m² off, against 1.68 for predicting none. The one change of substrate was 2.7 J/m² off, against a single doubtful angle for Co on ZrN, so the least change is supported only for a change of metal. On TiN and TiC, Ag, Cu, Co and Sn came out 0.5 to 1.2 J/m² too high. Pairs that reacted in the laboratory or were disputed were left out, though some are allowed here, such as Co on TiC. The angle was not scored, and the height is unchecked. Those six are all on the rock salt structure. Two that were found later, Cu on Mo₂C and Ag on Ti₂SnC, were missed by 0.1 and 0.2 J/m². The second was calculated to wet fully, so its value is just twice silver's surface energy. The other structures are unchecked, as are films of Sb, Bi and compounds.", "properties": {"work of adhesion": {"bar": "missed, with an error in a change of 1.30 J/m² where at most 0.45 was allowed, on 4 independent changes where 8 were needed", "least_change_taken_as_resolved": "1.5 J/m²"}}}, "work_of_adhesion_J_per_m2": 1.03, "work_to_part_J_per_m2": 1.03, "work_to_part_before_sides_relax_J_per_m2": 1.28, "work_to_part_by_PET_MAD_J_per_m2": 0.43, "contact_angle_degrees": 43, "metal_surface_energy_J_per_m2": 0.59, "ceramic_surface_energy_mean_of_both_faces_J_per_m2": 1.86, "first_layer_above_highest_ceramic_atom_angstrom": 2.87, "first_layer_to_nearest_ceramic_atom": {"Sn–Ti": {"least_angstrom": 3.0, "mean_angstrom": 3.17}, "Sn–N": {"least_angstrom": 2.41, "mean_angstrom": 3.16}}, "area_angstrom2": 89.3, "film_principal_strains": [0.0184, -0.0531], "angle_as_laid_between_film_shortest_in_plane_bond_and_face_shortest_repeat_degrees": 22.8, "k_mesh": [4, 2, 1], "structure_relaxed_by_PET_MAD": {"cell_angstrom": [[2.988, 5.975, 0.0], [-11.951, 5.975, 0.0], [0.0, 0.0, 29.317]], "elements": ["Ti", "Ti", "Ti", "Ti", "Ti", "Ti", "Ti", "Ti", "Ti", "Ti", "N", "N", "N", "N", "N", "N", "N", "N", "N", "N", "Ti", "Ti", "Ti", "Ti", "Ti", "Ti", "Ti", "Ti", "Ti", "Ti", "N", "N", "N", "N", "N", "N", "N", "N", "N", "N", "Ti", "Ti", "Ti", "Ti", "Ti", "Ti", "Ti", "Ti", "Ti", "Ti", "N", "N", "N", "N", "N", "N", "N", "N", "N", "N", "Ti", "Ti", "Ti", "Ti", "Ti", "Ti", "Ti", "Ti", "Ti", "Ti", "N", "N", "N", "N", "N", "N", "N", "N", "N", "N", "Sn", "Sn", "Sn", "Sn", "Sn", "Sn", "Sn", "Sn", "Sn", "Sn", "Sn", "Sn", "Sn", "Sn", "Sn", "Sn", "Sn", "Sn", "Sn", "Sn", "Sn", "Sn", "Sn", "Sn", "Sn", "Sn", "Sn", "Sn", "Sn", "Sn", "Sn", "Sn", "Sn", "Sn", "Sn", "Sn", "Sn", "Sn", "Sn", "Sn"], "positions_angstrom": [[-7.469, 7.469, 5.66], [-7.469, 10.456, 5.66], [-4.482, 4.481, 5.66], [-4.482, 7.469, 5.66], [-7.469, 4.481, 5.66], [-1.494, 4.481, 5.66], [-1.494, 7.469, 5.66], [-10.457, 7.469, 5.66], [1.494, 4.481, 5.66], [-1.494, 1.493, 5.66], [-8.963, 8.963, 5.5], [2.987, 5.975, 5.5], [-5.976, 5.975, 5.5], [-5.976, 8.963, 5.5], [-8.963, 5.975, 5.5], [-2.988, 5.975, 5.5], [-2.988, 8.963, 5.5], [-0.0, 2.987, 5.5], [-0.0, 5.975, 5.5], [-2.988, 2.987, 5.5], [-8.963, 5.975, 7.657], [-8.963, 8.963, 7.657], [-5.975, 2.988, 7.657], [-5.975, 5.975, 7.657], [-5.975, 8.963, 7.657], [-2.988, 2.988, 7.657], [-2.988, 5.975, 7.657], [0.0, 0.0, 7.657], [0.0, 2.988, 7.657], [0.0, 5.975, 7.657], [-7.469, 7.469, 7.657], [-7.469, 10.457, 7.657], [-4.482, 4.481, 7.657], [-4.482, 7.469, 7.657], [-7.469, 4.481, 7.657], [-1.494, 4.481, 7.657], [-1.494, 7.469, 7.657], [-10.457, 7.469, 7.657], [1.494, 4.481, 7.657], [-1.494, 1.494, 7.657], [-7.472, 7.471, 9.76], [-7.471, 10.461, 9.759], [-4.48, 4.479, 9.752], [-4.479, 7.47, 9.757], [-7.469, 4.486, 9.758], [-1.495, 4.479, 9.758], [-1.494, 7.475, 9.757], [-10.456, 7.473, 9.756], [1.496, 4.482, 9.761], [-1.492, 1.5, 9.759], [-8.96, 8.963, 9.809], [0.002, 0.002, 9.81], [-5.972, 5.976, 9.808], [-5.972, 8.963, 9.815], [-8.962, 5.977, 9.808], [-2.984, 5.974, 9.808], [-5.975, 2.988, 9.807], [0.004, 2.99, 9.808], [0.002, 5.976, 9.816], [-2.986, 2.987, 9.804], [-8.954, 5.971, 11.841], [-8.951, 8.973, 11.844], [-2.991, 8.96, 11.84], [-5.974, 5.981, 11.834], [-5.97, 8.963, 11.838], [-2.987, 2.988, 11.844], [-2.983, 5.978, 11.835], [2.978, 5.968, 11.842], [-0.007, 3.002, 11.842], [0.002, 5.98, 11.844], [-7.466, 7.468, 11.889], [-7.464, 10.461, 11.887], [-4.479, 4.478, 11.901], [-4.478, 7.463, 11.881], [-7.463, 4.487, 11.889], [-1.496, 4.484, 11.884], [-1.496, 7.472, 11.884], [-10.457, 7.472, 11.921], [1.501, 4.485, 11.882], [-1.488, 1.499, 11.883], [-7.413, 13.562, 14.641], [-9.189, 15.922, 15.024], [-13.95, 12.382, 15.047], [-15.757, 14.782, 14.982], [-5.617, 11.229, 15.059], [-8.097, 9.546, 14.967], [-9.933, 11.911, 15.055], [-11.704, 14.348, 14.952], [-13.49, 16.742, 14.895], [-15.261, 19.109, 15.094], [-7.002, 8.073, 17.932], [-8.801, 10.443, 17.831], [-10.576, 12.844, 17.913], [-12.362, 15.232, 17.79], [-14.149, 17.633, 17.826], [-6.672, 12.601, 17.744], [-8.451, 14.98, 17.803], [-13.246, 11.411, 17.908], [-15.023, 13.821, 17.815], [-16.816, 16.191, 17.951], [-7.201, 13.325, 20.884], [-8.993, 15.715, 20.884], [-13.774, 12.13, 20.884], [-15.566, 14.52, 20.884], [-5.408, 10.935, 20.884], [-8.246, 9.74, 20.884], [-10.039, 12.13, 20.884], [-11.832, 14.52, 20.884], [-13.624, 16.91, 20.884], [-15.417, 19.301, 20.884], [-6.902, 7.948, 23.817], [-8.695, 10.338, 23.817], [-10.487, 12.728, 23.817], [-12.28, 15.118, 23.817], [-14.072, 17.508, 23.817], [-6.753, 12.728, 23.817], [-8.545, 15.118, 23.817], [-13.325, 11.533, 23.817], [-15.118, 13.923, 23.817], [-16.911, 16.313, 23.817]]}, "structure_relaxed_by_DFT": {"cell_angstrom": [[2.988, 5.975, 0.0], [-11.951, 5.975, 0.0], [0.0, 0.0, 29.317]], "elements": ["Ti", "Ti", "Ti", "Ti", "Ti", "Ti", "Ti", "Ti", "Ti", "Ti", "N", "N", "N", "N", "N", "N", "N", "N", "N", "N", "Ti", "Ti", "Ti", "Ti", "Ti", "Ti", "Ti", "Ti", "Ti", "Ti", "N", "N", "N", "N", "N", "N", "N", "N", "N", "N", "Ti", "Ti", "Ti", "Ti", "Ti", "Ti", "Ti", "Ti", "Ti", "Ti", "N", "N", "N", "N", "N", "N", "N", "N", "N", "N", "Ti", "Ti", "Ti", "Ti", "Ti", "Ti", "Ti", "Ti", "Ti", "Ti", "N", "N", "N", "N", "N", "N", "N", "N", "N", "N", "Sn", "Sn", "Sn", "Sn", "Sn", "Sn", "Sn", "Sn", "Sn", "Sn", "Sn", "Sn", "Sn", "Sn", "Sn", "Sn", "Sn", "Sn", "Sn", "Sn", "Sn", "Sn", "Sn", "Sn", "Sn", "Sn", "Sn", "Sn", "Sn", "Sn", "Sn", "Sn", "Sn", "Sn", "Sn", "Sn", "Sn", "Sn", "Sn", "Sn"], "positions_angstrom": [[-7.469, 7.469, 5.66], [-7.469, 10.456, 5.66], [-4.482, 4.481, 5.66], [-4.482, 7.469, 5.66], [-7.469, 4.481, 5.66], [-1.494, 4.481, 5.66], [-1.494, 7.469, 5.66], [-10.457, 7.469, 5.66], [1.494, 4.481, 5.66], [-1.494, 1.493, 5.66], [-8.963, 8.963, 5.5], [2.987, 5.975, 5.5], [-5.976, 5.975, 5.5], [-5.976, 8.963, 5.5], [-8.963, 5.975, 5.5], [-2.988, 5.975, 5.5], [-2.988, 8.963, 5.5], [-0.0, 2.987, 5.5], [-0.0, 5.975, 5.5], [-2.988, 2.987, 5.5], [-8.963, 5.975, 7.657], [-8.963, 8.963, 7.657], [-5.975, 2.988, 7.657], [-5.975, 5.975, 7.657], [-5.975, 8.963, 7.657], [-2.988, 2.988, 7.657], [-2.988, 5.975, 7.657], [0.0, 0.0, 7.657], [0.0, 2.988, 7.657], [0.0, 5.975, 7.657], [-7.469, 7.469, 7.657], [-7.469, 10.457, 7.657], [-4.482, 4.481, 7.657], [-4.482, 7.469, 7.657], [-7.469, 4.481, 7.657], [-1.494, 4.481, 7.657], [-1.494, 7.469, 7.657], [-10.457, 7.469, 7.657], [1.494, 4.481, 7.657], [-1.494, 1.494, 7.657], [-7.469, 7.466, 9.756], [-7.47, 10.458, 9.758], [-4.485, 4.488, 9.75], [-4.484, 7.466, 9.758], [-7.464, 4.49, 9.756], [-1.498, 4.483, 9.75], [-1.496, 7.475, 9.753], [-10.456, 7.471, 9.771], [1.498, 4.484, 9.752], [-1.493, 1.496, 9.748], [-8.961, 8.965, 9.796], [-0.002, 0.004, 9.806], [-5.975, 5.978, 9.811], [-5.974, 8.964, 9.817], [-8.962, 5.975, 9.804], [-2.986, 5.979, 9.805], [-5.98, 2.988, 9.801], [-0.0, 2.994, 9.788], [-0.002, 5.978, 9.822], [-2.99, 2.989, 9.784], [-8.945, 5.943, 11.849], [-8.934, 8.988, 11.842], [-3.008, 8.968, 11.842], [-5.957, 5.997, 11.874], [-5.97, 8.95, 11.846], [-2.998, 2.98, 11.826], [-2.966, 5.982, 11.854], [2.94, 5.974, 11.859], [-0.016, 3.031, 11.828], [-0.001, 5.978, 11.866], [-7.486, 7.474, 11.865], [-7.452, 10.472, 11.862], [-4.471, 4.463, 11.842], [-4.482, 7.46, 11.86], [-7.46, 4.484, 11.881], [-1.509, 4.488, 11.855], [-1.497, 7.485, 11.856], [-10.468, 7.481, 11.899], [1.496, 4.476, 11.843], [-1.493, 1.516, 11.837], [-7.456, 13.518, 14.312], [-9.204, 15.843, 14.799], [-13.929, 12.306, 14.884], [-15.764, 14.774, 14.863], [-5.671, 11.23, 14.985], [-8.247, 9.673, 14.798], [-10.137, 12.007, 14.769], [-11.87, 14.471, 14.788], [-13.627, 16.898, 14.659], [-15.375, 19.279, 14.854], [-6.87, 7.883, 17.761], [-8.69, 10.213, 17.681], [-10.447, 12.639, 17.674], [-12.248, 15.043, 17.647], [-14.035, 17.45, 17.635], [-6.637, 12.498, 17.625], [-8.441, 14.901, 17.542], [-13.215, 11.342, 17.744], [-14.989, 13.752, 17.624], [-16.764, 16.094, 17.828], [-7.199, 13.288, 20.695], [-8.991, 15.678, 20.695], [-13.772, 12.093, 20.695], [-15.564, 14.483, 20.695], [-5.406, 10.898, 20.695], [-8.244, 9.703, 20.695], [-10.037, 12.093, 20.695], [-11.83, 14.483, 20.695], [-13.622, 16.873, 20.695], [-15.415, 19.263, 20.695], [-6.9, 7.91, 23.628], [-8.692, 10.3, 23.628], [-10.485, 12.69, 23.628], [-12.278, 15.081, 23.628], [-14.07, 17.471, 23.628], [-6.75, 12.69, 23.628], [-8.543, 15.081, 23.628], [-13.323, 11.496, 23.628], [-15.116, 13.886, 23.628], [-16.908, 16.276, 23.628]]}, "run_times": ["search of a film's placings with PET-MAD (120 atoms): 48 s on 16 vCPUs (Intel Xeon).", "r²SCAN+rVV10 relaxation of a slab, 5 runs (40 to 120 atoms): 37 to 449 s each on 16 vCPUs (AMD EPYC, Intel Xeon)."]}